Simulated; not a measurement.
{"formula": "NbMoTe4", "space_group": "C2/m", "property": "electric field gradients and quadrupole couplings", "method": {"name": "r²SCAN+rVV10", "program": "dft", "known_error": "In our tests on 74 crystals, none a known magnet or with a U, 83 quadrupole couplings lay typically 10% from the measured ones, but small ones can be far off, and in four salts with nearly degenerate d orbitals Fe's Mössbauer splittings were mostly 1.6 to 3 times too large."}, "notes": ["The gradients are for atoms at rest. Vzz is the tensor's principal value of largest size. A coupling is the size of eQVzz/h, for the isotope's tabulated quadrupole moment Q (Stone, IAEA, INDC(NDS)-0833, 2021). A site's number counts its element's sites in the structure's order.", "Spin–orbit coupling is left out, which can move the gradients at and beside Te. In our tests it moved some heavy elements' by next to nothing, and Bi's in Bi₂Se₃ by over half.", "The gradients are those of the magnetic state, whose order, uneven filling of the orbitals or slight distortion can give a site a gradient or an asymmetry that the structure's symmetry forbids. Where it makes a site's atoms differ, the largest is given. An NQR line leaves out the hyperfine field of that order, which would split it."], "caution": "Some of these results are doubtful; see the notes after them.", "structure": {"cell": {"a": 14.328, "b": 3.635, "c": 6.287, "beta": 98.36}, "sites": [["Nb", "2a", 0, 0, 0], ["Mo", "2d", 0, 0.5, 0.5], ["Te", "4i", 0.1281, 0, 0.3783], ["Te", "4i", 0.3711, 0, 0.1284]], "relaxed_in": "r²SCAN+rVV10", "starting_structure": "a calculated one from the Alexandria database"}, "values": {"sites": {"Nb": {"Vzz_1e21_V_per_m2": -8.79, "asymmetry": 0.33, "Vzz_axis": "along a", "isotope": "93Nb", "quadrupole_coupling_size_MHz": 68.0, "highest_NQR_line_MHz": 11.2}, "Mo": {"Vzz_1e21_V_per_m2": -7.73, "asymmetry": 0.15, "isotope": "95Mo", "quadrupole_coupling_size_MHz": 4.11, "highest_NQR_line_MHz": 1.23}, "Te1": {"Vzz_1e21_V_per_m2": -16.3, "asymmetry": 0.05}, "Te2": {"Vzz_1e21_V_per_m2": -19.2, "asymmetry": 0.21}}}, "ground_state": {"method": "r²SCAN+rVV10", "program": "dft", "energy_above_hull_meV_per_atom": 96, "magnetic_order": "antiferromagnetic"}, "notes_on_the_results": {"notes": ["By Löwdin's projections, Nb's d orbitals hold 4.33 electrons, and dxy + dx²−y² − (dxz + dyz)/2 − dz² is −0.22, with z along the axis of Vzz. These counts move charge from anions to cations, so they compare only between sites with like neighbours, and to about 0.03 electron. A positive imbalance makes Vzz more positive, but uneven p orbitals, which aren't counted, often outweigh it.", "At Mo, Te1 and Te2, a coarser mesh of k-points may change the gradient by up to a quarter, or by 0.04 × 10²¹ V/m² where it is small.", "The remaining notes are on the crystal's structure and ground state.", "Another structure of this formula, one built by analogy with a form of NbMoS₄, in space group Pm, lies 86 meV per atom below the crystal.", "Only some starts reach its moments, and DFT often gives such a metal moments that the real one lacks, so this one's may not be real."]}, "run_times": {"this_property": ["r²SCAN+rVV10 single point with electric field gradients, 2 runs (12 atoms, spin-polarised): 78 s (540 k-points) and 2.1 min (280 k-points) on 16 vCPUs.", "r²SCAN+rVV10 single point (12 atoms, 280 k-points, spin-polarised): 2.6 min on 16 vCPUs (Intel Xeon).", "Together these used 96 vCPU-minutes."]}}